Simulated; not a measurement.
{"formula": "CuUBr6", "space_group": "C2", "property": "altermagnetism and spin splitting", "method": {"name": "r²SCAN+U+rVV10 (U = 3 eV on Cu)", "program": "dft", "known_error": "Its classing of a given order agreed with a second analysis for all 137 antiferromagnets in our tests, so it is as sure as the calculated order and structure."}, "notes": ["These values belong to the calculated collinear order, which may well not be the real one, and another order would have others.", "The values leave out spin–orbit coupling.", "The remaining notes are on the crystal's structure and ground state.", "A partly filled 5f shell has several states in r²SCAN, and a calculation can end in one that is up to 0.1 eV per atom above the lowest, with another gap and another ranking of the magnetic orders.", "The moments on uranium are the spins alone, without the orbital moment, which opposes the spin and is usually as large or larger. The real moments on uranium, and their order, may be quite different, or they may vanish.", "r²SCAN puts the filled 5f levels of uranium too high and the empty ones too low, so the real gap may be much wider than r²SCAN's, as it was by 1.5 to 2 eV in our tests of three dioxides.", "With spin–orbit coupling a gap in r²SCAN+U+rVV10 is usually too narrow, so it needn't be nearer the real one than the gap without.", "r²SCAN+U+rVV10 can choose the wrong magnetic order, or give one to a crystal that really has none."], "caution": "The crystal's structure or ground state is in some doubt; see the notes after the results.", "structure": {"cell": {"a": 6.664, "b": 11.784, "c": 6.451, "beta": 101.66}, "sites": [["Cu", "2a", 0, 0, 0], ["U", "2b", 0, 0.0911, 0.5], ["Br", "4c", 0.2039, 0.9242, 0.7556], ["Br", "4c", 0.2107, 0.2496, 0.7415], ["Br", "4c", 0.2163, 0.5918, 0.7464]], "relaxed_in": "r²SCAN+U+rVV10 (U = 3 eV on Cu)", "starting_structure": "a guess, made by putting other elements into another crystal's structure, and relaxing or resizing it with learned potentials"}, "values": {"is_altermagnet": false, "largest_spin_moment_within_a_sphere_μB": 1.21}, "ground_state": {"method": "r²SCAN+U+rVV10", "program": "dft", "energy_above_hull_meV_per_atom": 0, "magnetic_order": "antiferromagnetic", "kind_of_order_is_decided_in_this_method": false}, "notes_on_the_results": {"notes": ["In the calculated order, spins are parallel out to 6.66 Å, and opposed in all of the U–U pairs at 6.77 Å and in none at 8.29 Å. The real crystal's pattern can be another.", "It isn't an altermagnet, since a translation takes one spin's atoms to the other's, which makes the two spins' bands the same at every k-point. None of the orders that were searched is one.", "The remaining notes are on the crystal's structure and ground state.", "The crystal's relaxation moved far from the starting structure.", "The magnetic order is undecided, since the lowest states are too close to rank with confidence.", "The gap depends on the order: in r²SCAN+U+rVV10 and on the same k-points, another state, with a net moment of 1.0 μB per formula unit, has a gap that is 0.06 eV narrower."]}}